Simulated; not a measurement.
{"fragment": "Rh(CH2CHCH2)2(CH2CHCH)", "formula": "RhC9H14", "face": "RhAl(110)", "about": "Part of a network of reactions for the thermal atomic layer deposition of RhAl on itself. The slab was cut from the crystal at rev-vdW-DF2's lattice (a = 2.990 Å), and is 6.4 Å thick, with its lowest 50% of atoms held and Al and Rh outermost. In rev-vdW-DF2 it had the lowest surface energy of 8 endings of 5 low-index faces that aren't polar, each in its smallest cell, at chemical potentials midway between those of the film's equilibria with its two neighbouring solids. In rev-vdW-DF2's tests of this slab with Cl, CO and an adatom, a finer k-mesh than the energies' moved an energy of adsorption by up to 0.04 eV (2.3%), a wider cell (where the site was the same) by 0.009 eV (0.5%), and more held layers by 0.06 eV (3.7%), where the percentages are of those energies' mean size.", "method": "Plane-wave PAW DFT. rev-vdW-DF2 made the structures and vibrations, from starts that learned potentials proposed, and r²SCAN+rVV10, optB88-vdW and RPBE are single points on those structures. optB88-vdW is close kin to rev-vdW-DF2, so their agreement shows little, and RPBE has no dispersion, so it binds large fragments too weakly. A star marks what is adsorbed. Each fragment is alone in its cell on a clean face, where a film that grows is crowded and rough. Energies are electronic, with no zero-point energy unless they say so. The slab is Al56Rh56, with its lowest 56 atoms held, in a cell of 1.77 nm² by 25 Å, with a dipole correction. Its k-mesh is 2×2 shifted for structures and 2×2 shifted for energies, which are extrapolated from a Gaussian smearing of 0.2 eV. Each energy had a search for lower electronic states. rev-vdW-DF2's also tested for a magnet, and the other methods have spin only where it found one. Free molecules and solids were relaxed in rev-vdW-DF2 too, in cells and meshes of their own, and each method has one cutoff for them and the slab. Atoms count as bonded within 1.22 times the sum of their covalent radii plus 0.1 Å, and hollows of different stacking aren't told apart. Wavenumbers are with the slab held still, so by the reduced mass the stretch of a bond to one of its atoms is too low, by up to about half where that atom is much the lighter.", "search": "The learned potential PET-MAD relaxed 112 starts, which were made by docking it at random sites. It then tried 96 changes to the lowest. Another learned potential relaxed 144 more starts. DFT relaxed 5 of the proposed structures. Its state came from none of those searches' starts, but from a second search or a saddle's descent.", "known_errors": ["Against 9 binding energies of H, O and small molecules on Ru, Rh and Ir, derived from measurements, the mean absolute error was 0.33 eV (29% of the mean size) in rev-vdW-DF2, 0.49 (43%) in r²SCAN+rVV10, 0.33 (29%) in optB88-vdW and 0.29 (25%) in RPBE. In rev-vdW-DF2, all of them were too strong. RPBE's error is mostly that of NH₃ and two alkanes, which it binds too weakly or not at all. In rev-vdW-DF2, 7 differences between them of over 0.2 eV (0.61 on average) were 25% off, and 100% had the right sign. So rev-vdW-DF2 missed our pass mark (0.2 eV and 25%, with differences under 50% off and 85% right in sign). Trends between faces are barely tested. No measured case had a halogen, a precursor or a large ligand, or was on Mo or a compound.", "In all 26 whole reactions that were checked against tabulated enthalpies (of metal halides, carbonyls and RuO₄), all four methods put the way from the gaseous precursor to the film too far uphill, by a mean 1.6 to 1.9 eV a molecule (47% to 57% of the mean size). Their spread doesn't show this error, and how it's shared among the steps is unknown.", "A random 75 early fragments were searched again, about three times as hard and from another seed. In rev-vdW-DF2 that found a state over 0.1 eV lower (3% of a mean formation energy) in 6 of them, by at most 0.8 eV. The larger ones among them had had about 50 to 65 starts on PET-MAD, where later ones have 112."], "first_starts_that_became_something_else_on_PET-MAD": {"Rh(CH2CHCH2)(CH2CHCH)* + CH2CHCH2*": 5, "Rh(CH2CHCH2)2* + CH2CHCH*": 2, "Rh(CH2CHCH2CHCHCH2)(CH2CHCH2)*": 1}, "formation_energy_eV": {"reaction": "Rh(solid) + 9 CH4(g) → Rh(CH2CHCH2)2(CH2CHCH)* + 11 H2(g)", "rev-vdW-DF2": 8.47, "r²SCAN+rVV10": 9.23, "optB88-vdW": 8.54, "RPBE": 11.8, "range": "3.33 eV, 35% of their mean size (0.76 eV without RPBE)", "signs": "agree"}, "in_rev-vdW-DF2": {"bonded": "Rh to 2 Al and 2 Rh; C to 1 Rh (×6)", "bonds_to_the_slab_Å": {"Rh1–Al(s)": [2.37, 2.53], "Rh1–Rh(s)": [2.85, 2.88], "C2–Rh(s)": [2.21], "C5–Rh(s)": [2.24], "C13–Rh(s)": [2.32], "C15–Rh(s)": [2.23], "C18–Rh(s)": [2.06], "C22–Rh(s)": [2.17]}, "own_bonds_Å": {"C2–C5": 1.42, "Rh1–C7": 2.14, "C5–C7": 1.48, "Rh1–C10": 2.15, "C10–C13": 1.48, "C13–C15": 1.42, "Rh1–C18": 2.15, "Rh1–C20": 2.39, "C18–C20": 1.4, "C20–C22": 1.49}, "bader_charge_e": -1.43, "bader_charges_e": {"Rh1": -0.41, "C2": -0.16, "C5": -0.1, "C7": -0.14, "C10": -0.09, "C13": -0.08, "C15": -0.16, "C18": -0.27, "C20": -0.08, "C22": -0.13}, "work_function_eV": {"clean": 5.02, "with_it": 4.37}, "d_band_centre_of_the_bonded_atoms_when_clean_eV": -1.62, "largest_move_of_a_slab_atom_Å": 0.2, "wavenumbers_cm-1": "82 89 103 117 145 157 172 179 193 214 230 258 282 291 348 353 356 397 404 419 474 501 541 559 599 636 679 748 749 756 892 895 898 910 925 927 940 941 988 1005 1019 1025 1050 1069 1148 1175 1181 1184 1210 1239 1327 1339 1382 1386 1404 1425 1441 1443 2788 2892 2915 2926 2958 2972 2975 2989 2989 3004 3005 3032 3064 3072", "poses_and_their_eV_above_it_on_the_structures_mesh": [["Rh to 2 Al and 2 Rh; C to 1 Rh (×6)", 0.0], ["Rh to 2 Al and 2 Rh; C to 1 Rh (×5)", 0.11], ["Rh to 2 Al and 2 Rh; C to 1 Rh (×4)", 0.17], ["Rh to 2 Al and 2 Rh; C to 1 Rh (×3); C to 1 Al and 1 Rh", 0.19], ["Rh to 2 Al and 2 Rh; C to 1 Rh (×3); C to 1 Al and 1 Rh", 0.31]], "structure_Å": "Rh1 0.00 0.00 1.81; C2 -4.49 0.10 2.10; H3 -4.64 1.14 2.41; H4 -5.30 -0.57 2.37; C5 -3.16 -0.42 2.10; H6 -3.06 -1.49 2.33; C7 -1.99 0.41 2.46; H8 -2.27 1.47 2.54; H9 -1.57 0.07 3.44; C10 0.37 1.86 2.83; H11 0.74 1.46 3.79; H12 -0.58 2.39 2.97; C13 1.38 2.76 2.24; H14 2.42 2.44 2.36; C15 1.17 4.16 2.10; H16 0.23 4.57 2.46; H17 2.04 4.81 2.26; C18 1.31 -1.70 2.01; H19 0.76 -2.39 2.66; C20 2.12 -0.74 2.63; H21 2.05 -0.69 3.73; C22 3.36 -0.12 2.08; H23 3.55 0.86 2.53; H24 4.21 -0.75 2.41; Al(s) 1.15 0.81 -0.10; Al(s) -1.37 -1.02 -0.05; Rh(s) -1.39 1.64 -0.12; Rh(s) 1.11 -1.87 -0.04; Rh(s) -3.84 -0.13 -0.01; Rh(s) 1.13 3.39 0.02; Rh(s) 3.55 -0.12 -0.09"}, "run_times": ["a search for a fragment's poses with the learned potential PET-MAD (136 atoms): 2,470 s on 16 vCPUs (Intel Xeon).", "relaxations with a learned potential, and not DFT (136 atoms): 40 s on one shared H100.", "rev-vdW-DF2 relaxation of a slab, 6 runs (112 to 136 atoms): 67 to 1,150 s each on 16 vCPUs (AMD EPYC, Intel Xeon).", "rev-vdW-DF2 single point on a slab, with a search for lower electronic states, 3 runs (112 to 136 atoms): 44 to 633 s each on 16 vCPUs (AMD EPYC, Intel Xeon).", "r²SCAN+rVV10 single point on a slab, with a search for lower electronic states, 2 runs (112 to 136 atoms): 207 to 650 s each on 16 vCPUs (AMD EPYC, Intel Xeon).", "optB88-vdW single point on a slab, with a search for lower electronic states, 2 runs (112 to 136 atoms): 58 to 171 s each on 16 vCPUs (AMD EPYC, Intel Xeon).", "RPBE single point on a slab, with a search for lower electronic states, 2 runs (112 to 136 atoms): 45 to 110 s each on 16 vCPUs (AMD EPYC, Intel Xeon).", "rev-vdW-DF2 force constants of an adsorbate by finite differences in the DFT code, 4 runs (136 atoms): 974 to 3,747 s each on 16 vCPUs (AMD EPYC, Intel Xeon)."]}